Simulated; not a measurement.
{"material": "amorphous C₉₂H₈ at 3.455 g/cm³", "family": "covalent amorphous films", "design": {"base": "C", "second": "H", "second_percent": 8, "third": null, "third_percent": 0, "fourth": null, "fourth_percent": 0, "packing": 104}, "nominal_atomic_percent": {"C": 92.0, "H": 8.0}, "method": "One cell of this glass, which learned potentials quenched from the melt and DFT then relaxed. One cell's values scatter about the glass's. Springs hindered gas molecules from forming while it was hot, and where there is Si they also hinder any O from bonding to C or H. The density is an input. So fast a quench leaves far more dangling bonds than a real film has, and the composition may really crystallise or unmix. VASP then calculated the cells in r²SCAN+rVV10 at one k-point, without spin. A cell counts as relaxed if no force is over 0.15 eV/Å. A learned potential proposes how the ions follow a strain or a field, and directions in which it slides are pinned. That can leave one cell's modulus a fifth too high. The moduli are Voigt's averages, an upper bound. Neighbours are counted within 0.4 Å of the sum of their covalent radii but not across four-membered rings, and their means are over the atoms other than hydrogen. The mean bond length averages each kind of bond's median, and leaves out bonds to hydrogen. The formation energy is from the elements' crystals and molecules, whose runs had their own cutoff and k-meshes, with no correction. The electrons' responses are plain r²SCAN's. The spectrum is of independent electrons on a finer mesh, with the empty bands raised by HSE06's shift. The index is at 633 nm, from ε∞ in a finite field, with that spectrum's dispersion. A defect's absorption can pull a cell's index below √ε∞.", "check_against_measurements": {"summary": "Against measurements on deposited films, at their measured densities, this method's mean error, and its root-mean-square error in a change, were: Young's modulus 15% high and 31% (9 cases, and 4 with no value); index 31% high and 76% (10 cases, and 7 with no value); dielectric constant κ 4% low and 23% (13 cases, and 1 with no value). Over amorphous materials of all sorts, they were 1% high and 2% for 50 bond lengths, and 1% high and 13% for 53 coordination numbers. The index did no better than predicting no change. No formation energy or thermal conductivity was compared.", "properties": {"Young's modulus": {"bar": "missed, with an error in a change of 31%, against a bar of 22% and 143% for predicting no change", "least_change_taken_as_resolved": "37%"}, "dielectric constant κ": {"bar": "missed, with an error in a change of 23%, against a bar of 15% and 40% for predicting no change", "least_change_taken_as_resolved": "27%"}, "mean bond length": {"bar": "missed, with an error in a change of 2.7% among films, against a bar of 2% and 22% for predicting no change", "least_change_taken_as_resolved": "4%"}, "mean coordination number": {"bar": "missed, with an error in a change of 13% (15% among films), against a bar of 10% and 69% for predicting no change", "least_change_taken_as_resolved": "17%"}}, "failed": {"refractive index": "an error in a change of 76%, against a bar of 3.5% and 18% for predicting no change"}}, "atoms_in_the_cell": {"C": 95, "H": 8}, "density_g_per_cm3": 3.455, "youngs_modulus_gpa": 992.945, "mean_coordination": 3.895, "mean_bond_length_angstrom": 1.511, "formation_energy_ev_per_atom": 0.579, "pressure_gpa": 35.174, "bulk_modulus_gpa": 476.902, "shear_modulus_gpa": 430.597, "hse06_gap_between_levels_at_gamma_ev": 0.548, "failures": ["It gave no response to a field. The electrons didn't reach self-consistency."], "structure_from_the_learned_potential": {"cubic_cell_side_angstrom": 8.205, "positions_angstrom": {"C": [[5.439, 4.971, 3.124], [5.542, 5.818, 1.824], [0.035, 3.6, 0.245], [2.898, 6.21, 1.671], [0.092, 0.089, 4.832], [2.394, 7.676, 2.005], [0.52, 3.694, 3.272], [5.689, 3.757, 0.242], [1.87, 1.441, 3.348], [2.141, 7.297, 4.396], [0.644, 0.436, 3.458], [1.413, 2.303, 6.556], [4.171, 3.675, 0.368], [2.845, 4.861, 2.404], [2.042, 1.162, 5.866], [7.707, 4.729, 1.121], [4.075, 2.817, 2.643], [3.076, 4.904, 3.881], [0.108, 3.481, 4.668], [5.087, 5.228, 5.563], [5.574, 0.968, 3.356], [3.772, 1.02, 4.818], [3.855, 3.323, 5.681], [3.06, 0.534, 2.783], [3.543, 3.735, 1.694], [2.517, 1.85, 4.574], [0.474, 1.777, 1.66], [6.015, 0.965, 5.878], [7.532, 2.23, 4.495], [6.213, 0.227, 0.63], [7.644, 3.331, 7.094], [4.177, 1.367, 2.231], [4.287, 6.441, 1.188], [0.897, 7.307, 6.86], [3.484, 0.926, 6.241], [6.279, 2.586, 1.01], [6.385, 7.536, 7.732], [6.881, 5.004, 3.512], [2.017, 2.391, 7.976], [6.939, 8.135, 1.72], [5.523, 7.705, 3.351], [6.451, 2.941, 2.47], [4.135, 1.29, 0.709], [5.571, 1.447, 0.288], [1.328, 1.229, 0.501], [0.48, 6.395, 2.554], [7.427, 5.934, 5.651], [7.931, 7.892, 7.671], [1.419, 3.585, 5.678], [2.124, 4.779, 7.92], [3.523, 2.372, 8.083], [6.419, 6.981, 2.446], [5.554, 1.939, 6.989], [3.89, 4.694, 6.257], [8.19, 1.157, 7.915], [5.981, 3.991, 5.557], [7.214, 4.573, 4.907], [6.273, 5.118, 0.653], [5.997, 6.181, 6.234], [1.562, 4.941, 6.551], [2.168, 0.049, 0.659], [4.075, 2.185, 6.737], [0.549, 5.822, 1.34], [1.839, 5.978, 0.559], [4.118, 7.951, 6.734], [7.722, 2.296, 0.723], [1.317, 2.632, 2.562], [2.046, 7.189, 7.866], [5.868, 6.099, 7.728], [3.407, 8.005, 4.074], [5.148, 1.487, 4.669], [2.098, 3.614, 1.733], [0.369, 5.905, 6.637], [7.5, 1.27, 5.536], [5.586, 7.805, 6.467], [1.329, 8.036, 5.576], [2.759, 5.654, 6.025], [5.146, 3.055, 4.732], [2.648, 3.358, 4.862], [7.855, 0.859, 2.47], [4.486, 7.061, 3.895], [6.894, 1.754, 3.218], [7.462, 6.348, 3.298], [7.504, 7.025, 4.628], [4.515, 5.57, 4.11], [6.168, 3.34, 7.004], [1.35, 7.419, 3.041], [7.481, 4.059, 2.529], [1.531, 3.636, 0.376], [5.253, 3.461, 3.225], [3.685, 4.727, 7.735], [2.277, 5.878, 4.665], [4.311, 6.052, 7.988], [3.339, 6.836, 7.103], [8.192, 1.964, 6.708]], "H": [[8.174, 7.428, 0.428], [6.494, 7.417, 4.621], [4.462, 7.507, 1.202], [7.956, 4.075, 6.451], [1.249, 5.553, 4.633], [8.096, 5.667, 7.566], [1.079, 4.601, 3.278], [3.357, 2.859, 3.406]]}}, "structure_relaxed_by_dft": {"cubic_cell_side_angstrom": 8.205, "positions_angstrom": {"C": [[5.434, 4.971, 3.119], [5.537, 5.807, 1.82], [0.029, 3.603, 0.237], [2.9, 6.21, 1.67], [0.098, 0.091, 4.831], [2.404, 7.673, 2.013], [0.515, 3.691, 3.272], [5.689, 3.751, 0.231], [1.865, 1.446, 3.343], [2.135, 7.296, 4.403], [0.64, 0.438, 3.456], [1.416, 2.309, 6.556], [4.175, 3.669, 0.366], [2.838, 4.853, 2.398], [2.048, 1.165, 5.86], [7.702, 4.731, 1.119], [4.076, 2.82, 2.644], [3.069, 4.913, 3.883], [0.109, 3.479, 4.665], [5.09, 5.22, 5.561], [5.546, 0.967, 3.332], [3.77, 1.027, 4.821], [3.86, 3.317, 5.675], [3.063, 0.536, 2.8], [3.548, 3.736, 1.694], [2.518, 1.857, 4.575], [0.482, 1.78, 1.66], [6.022, 0.966, 5.868], [7.514, 2.238, 4.506], [6.203, 0.221, 0.641], [7.647, 3.335, 7.09], [4.189, 1.371, 2.259], [4.288, 6.445, 1.191], [0.907, 7.318, 6.858], [3.486, 0.917, 6.242], [6.268, 2.587, 1.012], [6.367, 7.518, 7.75], [6.879, 5.004, 3.512], [2.017, 2.407, 7.974], [6.953, 8.127, 1.716], [5.503, 7.701, 3.319], [6.441, 2.941, 2.474], [4.093, 1.252, 0.725], [5.575, 1.435, 0.277], [1.339, 1.242, 0.502], [0.476, 6.391, 2.548], [7.435, 5.93, 5.657], [7.937, 7.9, 7.688], [1.418, 3.588, 5.677], [2.13, 4.789, 7.924], [3.525, 2.373, 8.086], [6.426, 6.967, 2.433], [5.554, 1.934, 6.986], [3.894, 4.688, 6.261], [8.197, 1.167, 7.929], [5.98, 3.983, 5.56], [7.216, 4.571, 4.911], [6.271, 5.108, 0.649], [6.011, 6.175, 6.238], [1.569, 4.948, 6.555], [2.244, 0.091, 0.658], [4.078, 2.177, 6.737], [0.553, 5.814, 1.347], [1.844, 5.99, 0.562], [4.122, 7.923, 6.672], [7.722, 2.298, 0.719], [1.315, 2.635, 2.56], [2.07, 7.198, 7.861], [5.87, 6.086, 7.735], [3.405, 8.005, 4.09], [5.147, 1.485, 4.665], [2.096, 3.628, 1.739], [0.378, 5.914, 6.644], [7.51, 1.265, 5.541], [5.58, 7.803, 6.469], [1.333, 8.041, 5.575], [2.766, 5.652, 6.028], [5.136, 3.05, 4.73], [2.647, 3.361, 4.864], [7.84, 0.874, 2.477], [4.484, 7.065, 3.9], [6.88, 1.763, 3.218], [7.462, 6.344, 3.304], [7.507, 7.028, 4.628], [4.51, 5.569, 4.114], [6.171, 3.334, 6.998], [1.347, 7.423, 3.037], [7.48, 4.061, 2.527], [1.528, 3.645, 0.377], [5.24, 3.468, 3.233], [3.683, 4.725, 7.741], [2.263, 5.875, 4.666], [4.311, 6.051, 7.988], [3.332, 6.806, 7.072], [8.203, 1.969, 6.705]], "H": [[8.186, 7.423, 0.422], [6.512, 7.433, 4.669], [4.467, 7.513, 1.212], [7.962, 4.086, 6.453], [1.232, 5.553, 4.634], [8.107, 5.681, 7.576], [1.067, 4.602, 3.268], [3.35, 2.835, 3.389]]}}, "run_times": ["melt and quenches on learned NEPs in LAMMPS, and an anneal on PET-MAD-S 1.6, 6 runs (103 to 110 atoms): 4,279 to 7,932 s each on 4 vCPUs (AMD EPYC, Intel Xeon).", "r²SCAN+rVV10 relaxation in VASP, 6 runs (103 to 110 atoms): 311 to 662 s each on 16 vCPUs (AMD EPYC).", "r²SCAN response to a field in VASP, 3 runs (103 to 110 atoms): 486 to 845 s each on 16 vCPUs (AMD EPYC, Intel Xeon).", "r²SCAN+rVV10 force constants in VASP (104 atoms): 302 s on 16 vCPUs (Intel Xeon).", "r²SCAN+rVV10 elastic constants in VASP, 5 runs (103 to 110 atoms): 617 to 1,029 s each on 16 vCPUs (AMD EPYC).", "HSE06 levels in VASP, 4 runs (103 to 110 atoms): 48 to 389 s each on 16 vCPUs (AMD EPYC).", "r²SCAN optical spectrum in VASP, 4 runs (103 to 110 atoms): 228 to 305 s each on 16 vCPUs (AMD EPYC).", "r²SCAN response to a field in VASP, with no result: 2,113 s on 16 vCPUs (AMD EPYC).", "r²SCAN+rVV10 force constants in VASP, with no result, 2 runs: 179 to 371 s each on 16 vCPUs (AMD EPYC, Intel Xeon).", "r²SCAN+rVV10 elastic constants in VASP, with no result: 431 s on 16 vCPUs (AMD EPYC)."]}